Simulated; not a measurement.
{"material": "amorphous SiO₂/largely crystalline HfO₂ with an oxide layer of 75% Ca and 25% W", "family": "dipole layers between amorphous silica and largely crystalline hafnia", "design": {"dopant": "W", "codopant": "Ca", "share": 75}, "added_cations_1e14_per_cm2": {"Ca": 5.44, "W": 1.81}, "method": "Learned potentials made this structure. NEP89 quenched the two films, and PET-MAD relaxed them, and then, with every mass set to 25 u, melted the middle of the stack at 5000 K, held it at 3200 K for 4.5 ps, cooled it to 1400 K in 9 ps and then to 100 K, and relaxed it. r²SCAN at 500 eV (PAW, Γ point, dipole correction) then relaxed it for up to 12 steps, towards 0.12 eV/Å. Atoms tagged 0 stayed where the potentials put them, and those tagged 2 moved as one body. The undoped stacks' and crystalline oxides' values were calculated beforehand in the DFT code, with the same PAW files. A threshold shift is the vacuum step of a blank, which is the same stack with a layer of HfO₂, less this stack's.", "check_against_measurements": "This method missed its check: for six elements, differences between mean shifts were 0.32 V off, where 0.25 was allowed and predicting no change gives 0.44. That supports a large change's direction, and not its size. The other quantities are unchecked. No measured shift was compared for Ca. No measured shift was compared for W.", "limits": "There is no silicon channel, gate metal or fixed charge, and the layer was put at the interface by hand. The potentials have no explicit long-range electrostatics. PET-MAD's energies favour large dipoles more than r²SCAN's do, so it probably exaggerates differences between layers. The slab's free faces can set its gap. The melt's height is fixed by an assumed volume for each oxide, which the added thickness mostly repeats.", "note": "This is one small glass. Its step scatters from glass to glass by 0.6 to 1.2 V, depending on the layer, so only the mean of many is a prediction. A state's shares are as the DFT code divides it among the atoms, and another division would give other shares.", "zero_of_the_shifts": "The blank only adds HfO₂ to HfO₂, which should shift nothing, yet its vacuum step lies 0.26 ± 0.05 V from that of the stack with no layer, for an unknown cause. So the zero of these shifts is unsure by about that much, and those from the blank were mostly more negative than the measured ones.", "threshold_shift_of_all_cells_V": {"mean": -0.67, "standard_error": 0.084, "cells": 128, "mean_from_the_stack_with_no_layer": -0.406}, "r2SCAN": {"vacuum_step_hafnia_less_silica_eV": -1.94, "slab_gap_eV": 3.018, "highest_filled_state_shares": {"O": 0.94, "Si": 0.04, "Hf": 0.0, "Ca": 0.01, "W": 0.0}, "lowest_empty_state_shares": {"O": 0.38, "Si": 0.01, "Hf": 0.04, "Ca": 0.01, "W": 0.56}, "threshold_shift_V": 0.26, "largest_force_left_eV_per_angstrom": 0.095, "dopants": {"Ca": {"effective_coordination_number": 5.03, "oxygen_bond_angstrom": 2.347, "share_of_its_oxygens_on_Si": 0.56, "share_of_its_oxygens_on_Hf": 0.44}, "W": {"effective_coordination_number": 4.46, "oxygen_bond_angstrom": 1.83, "share_of_its_oxygens_on_Si": 0.2, "share_of_its_oxygens_on_Hf": 0.5}}, "Si_O_Si_bridges": 41, "oxygens_on_one_Si": 14, "O_O_bonds": 0}, "structure_from_the_learned_potentials": {"cell_angstrom": [10.5, 10.5, 29.0], "elements": "O O Si O O Si O Si Si O O O Si O O O O O O O O O O Si O O O O O Si Si O Si Si O O O O Si O O O O Si Si O Si Si Si O O Si Si O Si O O O Si O O O Si O Si O O Si O O O Si O O Hf O O O Hf O Hf O O O O O O Hf O O Hf O O O O O Hf O Hf O Hf O Hf O Hf Hf O Hf Hf Hf O Hf O O Hf O O Hf O Hf O Hf O O O O O O O O Hf Hf O Hf O O O O Hf O Hf O O O Ca Ca O O O O O O Ca Ca O O O W O O O Ca Ca W", "tags": "10111001000001111011110001100110010111100010001010000010110100100001101012122121121112211211112112221122221222212121212211221221111211122221121211111111111111111111", "positions_angstrom": [[7.427, 8.558, 11.485], [4.267, 9.809, 8.657], [1.145, 0.99, 11.281], [8.568, 3.809, 15.559], [10.343, 4.03, 10.203], [1.011, 0.326, 6.609], [6.202, 9.382, 6.736], [5.487, 2.883, 13.186], [4.406, 6.244, 7.078], [1.91, 1.123, 5.508], [3.037, 5.492, 7.469], [6.726, 3.792, 5.048], [10.164, 8.204, 6.496], [1.087, 6.281, 9.834], [5.802, 1.41, 12.731], [0.844, 10.013, 11.891], [6.109, 4.206, 12.419], [7.624, 4.59, 7.467], [2.292, 8.763, 10.079], [0.536, 2.26, 18.256], [1.694, 1.996, 12.382], [2.304, 0.831, 10.134], [8.337, 10.475, 7.727], [10.288, 6.881, 9.038], [7.386, 8.302, 8.775], [2.148, 3.933, 9.243], [9.304, 7.299, 10.252], [5.408, 3.419, 7.33], [9.9, 5.67, 8.032], [2.033, 8.824, 11.714], [6.34, 7.527, 14.809], [10.489, 1.35, 7.315], [3.357, 1.663, 6.034], [1.28, 4.747, 10.322], [8.288, 2.269, 6.395], [1.946, 4.571, 11.794], [10.171, 1.508, 10.865], [2.163, 1.168, 15.797], [7.677, 7.581, 10.26], [9.252, 4.658, 5.544], [2.946, 2.609, 7.316], [0.332, 9.541, 5.883], [3.4, 9.185, 12.463], [2.288, 4.052, 7.644], [7.985, 3.82, 6.076], [8.599, 2.178, 9.031], [6.969, 4.456, 11.092], [4.647, 9.438, 7.115], [2.719, 10.048, 9.196], [0.233, 6.815, 5.862], [1.908, 10.267, 7.834], [6.268, 4.406, 8.32], [8.918, 1.454, 7.633], [4.84, 5.424, 5.712], [2.27, 3.408, 12.903], [10.433, 8.205, 8.111], [1.29, 7.597, 12.425], [6.252, 3.803, 9.785], [7.622, 9.087, 7.39], [7.169, 6.029, 10.642], [4.16, 0.255, 6.262], [5.475, 5.844, 8.287], [9.338, 2.791, 10.347], [4.175, 7.852, 6.868], [10.364, 5.351, 6.5], [8.543, 8.26, 6.337], [1.026, 4.237, 6.643], [1.68, 5.654, 16.767], [5.532, 4.189, 20.309], [4.233, 2.712, 5.118], [3.867, 3.231, 13.152], [5.255, 3.833, 5.734], [8.005, 4.727, 19.551], [6.653, 0.785, 23.891], [7.068, 2.562, 19.716], [6.656, 4.284, 23.901], [1.401, 0.783, 23.892], [5.477, 0.872, 16.672], [2.697, 9.525, 23.523], [7.761, 0.857, 15.529], [6.452, 6.076, 19.853], [9.423, 2.533, 22.132], [8.106, 0.728, 20.051], [7.167, 6.138, 15.226], [5.908, 3.052, 18.013], [9.094, 7.785, 23.944], [6.701, 6.031, 21.94], [4.275, 4.111, 18.553], [2.854, 7.74, 19.673], [6.698, 9.535, 21.934], [1.903, 6.011, 20.018], [0.314, 0.722, 20.291], [2.918, 9.799, 17.625], [5.618, 7.849, 20.387], [6.702, 2.541, 21.938], [5.686, 8.094, 16.198], [9.511, 6.082, 19.254], [1.449, 6.029, 21.94], [2.7, 2.529, 23.525], [6.653, 7.786, 23.893], [7.08, 9.352, 19.776], [5.671, 9.448, 18.366], [7.949, 9.531, 23.518], [4.169, 9.527, 22.132], [0.035, 0.783, 22.418], [7.95, 2.531, 23.522], [0.264, 7.572, 20.286], [7.95, 6.032, 23.525], [2.698, 6.026, 23.527], [0.035, 7.782, 22.419], [3.843, 7.779, 23.95], [4.408, 0.582, 18.444], [3.848, 4.277, 23.952], [2.841, 4.517, 17.063], [5.284, 7.779, 22.422], [8.184, 9.712, 17.972], [4.172, 6.029, 22.139], [7.013, 2.439, 16.263], [1.401, 7.778, 23.895], [0.038, 4.282, 22.422], [8.027, 7.457, 19.672], [9.579, 0.737, 18.544], [9.094, 0.779, 23.943], [9.421, 9.533, 22.126], [5.238, 7.424, 13.685], [3.842, 0.774, 23.945], [1.452, 2.539, 21.938], [10.212, 0.542, 16.421], [0.174, 4.682, 20.28], [5.579, 1.051, 20.069], [1.674, 9.36, 19.811], [5.289, 4.281, 22.426], [0.499, 9.606, 18.216], [1.791, 2.27, 19.743], [2.801, 4.203, 19.949], [4.174, 2.531, 22.138], [1.448, 9.53, 21.936], [9.097, 4.28, 23.945], [5.283, 0.779, 22.42], [5.118, 5.914, 18.356], [6.875, 9.806, 16.445], [1.405, 4.282, 23.9], [8.25, 2.235, 18.013], [9.422, 6.032, 22.136], [5.659, 9.624, 12.548], [9.601, 8.28, 12.719], [9.554, 6.524, 14.251], [7.404, 8.777, 14.606], [1.724, 3.647, 14.378], [2.491, 6.874, 16.159], [3.338, 2.287, 18.257], [2.858, 0.502, 19.952], [4.066, 7.772, 17.649], [2.941, 7.497, 14.024], [8.249, 3.469, 11.326], [0.976, 6.068, 18.223], [8.932, 6.352, 17.279], [1.355, 10.224, 16.472], [5.759, 3.126, 14.822], [1.322, 9.077, 15.177], [0.33, 5.06, 16.056], [0.252, 2.741, 15.884], [3.559, 2.865, 15.528], [8.929, 5.618, 15.618]]}, "structure_after_r2SCAN": {"cell_angstrom": [10.5, 10.5, 29.0], "elements": "O O Si O O Si O Si Si O O O Si O O O O O O O O O O Si O O O O O Si Si O Si Si O O O O Si O O O O Si Si O Si Si Si O O Si Si O Si O O O Si O O O Si O Si O O Si O O O Si O O Hf O O O Hf O Hf O O O O O O Hf O O Hf O O O O O Hf O Hf O Hf O Hf O Hf Hf O Hf Hf Hf O Hf O O Hf O O Hf O Hf O Hf O O O O O O O O Hf Hf O Hf O O O O Hf O Hf O O O Ca Ca O O O O O O Ca Ca O O O W O O O Ca Ca W", "tags": "10111001000001111011110001100110010111100010001010000010110100100001101012122121121112211211112112221122221222212121212211221221111211122221121211111111111111111111", "positions_angstrom": [[7.471, 8.62, 11.467], [4.267, 9.809, 8.657], [1.19, 1.063, 11.268], [8.546, 4.109, 15.547], [10.308, 4.104, 10.152], [1.011, 0.326, 6.609], [6.202, 9.382, 6.736], [5.478, 3.043, 13.201], [4.406, 6.244, 7.078], [1.91, 1.123, 5.508], [3.037, 5.492, 7.469], [6.726, 3.792, 5.048], [10.164, 8.204, 6.496], [1.105, 6.314, 9.815], [5.807, 1.565, 12.778], [0.861, 10.079, 11.848], [6.11, 4.33, 12.401], [7.624, 4.59, 7.467], [2.293, 8.797, 10.066], [0.554, 2.561, 18.234], [1.767, 2.034, 12.389], [2.332, 0.876, 10.108], [8.337, 10.475, 7.727], [10.288, 6.881, 9.038], [7.386, 8.302, 8.775], [2.134, 3.93, 9.24], [9.32, 7.313, 10.259], [5.408, 3.419, 7.33], [9.9, 5.67, 8.032], [2.076, 8.914, 11.692], [6.355, 7.833, 14.802], [10.489, 1.35, 7.315], [3.357, 1.663, 6.034], [1.266, 4.777, 10.292], [8.288, 2.269, 6.395], [1.904, 4.609, 11.764], [10.223, 1.609, 10.872], [2.186, 1.424, 15.819], [7.694, 7.613, 10.259], [9.252, 4.658, 5.544], [2.946, 2.609, 7.316], [0.332, 9.541, 5.883], [3.436, 9.367, 12.401], [2.288, 4.052, 7.644], [7.985, 3.82, 6.076], [8.599, 2.178, 9.031], [6.978, 4.507, 11.074], [4.647, 9.438, 7.115], [2.728, 10.077, 9.186], [0.233, 6.815, 5.862], [1.908, 10.267, 7.834], [6.268, 4.406, 8.32], [8.918, 1.454, 7.633], [4.84, 5.424, 5.712], [2.263, 3.488, 12.887], [10.433, 8.205, 8.111], [1.38, 7.696, 12.45], [6.261, 3.819, 9.789], [7.622, 9.087, 7.39], [7.176, 6.07, 10.616], [4.16, 0.255, 6.262], [5.475, 5.844, 8.287], [9.337, 2.841, 10.326], [4.175, 7.852, 6.868], [10.364, 5.351, 6.5], [8.543, 8.26, 6.337], [1.026, 4.237, 6.643], [1.672, 5.946, 16.752], [5.531, 4.516, 20.293], [4.233, 2.712, 5.118], [3.862, 3.384, 13.151], [5.255, 3.833, 5.734], [8.009, 5.047, 19.535], [6.661, 1.116, 23.871], [7.078, 2.891, 19.693], [6.664, 4.615, 23.881], [1.41, 1.114, 23.872], [5.482, 1.191, 16.685], [2.705, 9.856, 23.503], [7.774, 1.17, 15.548], [6.457, 6.4, 19.832], [9.431, 2.863, 22.112], [8.116, 1.056, 20.047], [7.159, 6.456, 15.287], [5.922, 3.378, 18.004], [9.102, 8.115, 23.924], [6.709, 6.362, 21.919], [4.288, 4.424, 18.543], [2.854, 8.053, 19.672], [6.706, 9.865, 21.914], [1.909, 6.325, 20.0], [0.318, 1.047, 20.275], [2.89, 10.078, 17.653], [5.625, 8.166, 20.366], [6.71, 2.872, 21.917], [5.606, 8.452, 16.122], [9.516, 6.41, 19.232], [1.458, 6.36, 21.919], [2.708, 2.859, 23.505], [6.662, 8.117, 23.873], [7.073, 9.678, 19.754], [5.658, 9.742, 18.351], [7.957, 9.862, 23.498], [4.178, 9.858, 22.112], [0.044, 1.113, 22.398], [7.958, 2.861, 23.502], [0.277, 7.898, 20.271], [7.958, 6.362, 23.504], [2.706, 6.357, 23.507], [0.043, 8.112, 22.398], [3.851, 8.109, 23.93], [4.395, 0.868, 18.446], [3.856, 4.608, 23.931], [2.83, 4.813, 17.061], [5.292, 8.11, 22.402], [8.168, 10.033, 17.968], [4.18, 6.36, 22.119], [7.007, 2.744, 16.263], [1.409, 8.109, 23.874], [0.046, 4.613, 22.402], [8.028, 7.783, 19.638], [9.579, 1.054, 18.536], [9.102, 1.11, 23.923], [9.429, 9.864, 22.106], [5.308, 7.681, 13.631], [3.85, 1.104, 23.925], [1.46, 2.869, 21.918], [10.211, 0.824, 16.411], [0.185, 5.011, 20.266], [5.575, 1.361, 20.054], [1.674, 9.672, 19.788], [5.297, 4.612, 22.406], [0.476, 9.906, 18.214], [1.8, 2.589, 19.717], [2.812, 4.524, 19.937], [4.182, 2.862, 22.118], [1.456, 9.86, 21.916], [9.105, 4.611, 23.925], [5.291, 1.11, 22.4], [5.124, 6.225, 18.332], [6.87, 10.12, 16.42], [1.413, 4.612, 23.88], [8.273, 2.566, 18.009], [9.43, 6.362, 22.115], [5.704, 9.799, 12.459], [9.67, 8.404, 12.618], [9.547, 6.776, 14.225], [7.426, 9.071, 14.619], [1.694, 3.774, 14.344], [2.5, 7.159, 16.148], [3.36, 2.598, 18.254], [2.859, 0.819, 19.951], [4.068, 8.068, 17.641], [3.037, 7.74, 14.034], [8.248, 3.509, 11.318], [0.982, 6.38, 18.205], [8.964, 6.67, 17.265], [1.344, 10.496, 16.465], [5.745, 3.37, 14.816], [1.336, 9.358, 15.158], [0.338, 5.339, 16.029], [0.217, 3.009, 15.853], [3.548, 3.138, 15.544], [8.926, 5.91, 15.611]]}, "run_times": ["melt and quench of 2 cells with the learned potential PET-MAD, 64 runs (164 atoms): 2,000 to 4,723 s each on 4 vCPUs (AMD EPYC, Intel Xeon).", "r²SCAN relaxation, 128 runs (164 atoms): 108 to 701 s each on 16 vCPUs (AMD EPYC, Intel Xeon).", "HSE06 single point, 4 runs (164 atoms): 412 to 460 s each on 16 vCPUs (AMD EPYC)."]}